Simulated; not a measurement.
{"formula": "SiS2", "space_group": "P2_1/c", "property": "large polarons", "method": {"name": "r²SCAN+rVV10, by Fröhlich's model and Feynman's solution of it, from the band masses, the Born charges and the vibrations at Γ, with the response to a field in r²SCAN", "program": "dft", "known_error": "In our tests on six simple semiconductors and halides, the electrons' coupling lay within 20% of the value that follows from measurements in five (listed by Devreese, arXiv:cond-mat/0004497) and was half of it in CuCl (whose measured phonon we took from memory), and holes, edges of d or f bands and compounds of Pb, Bi or Po weren't tested."}, "notes": ["Masses are in electron masses, at the polar phonons' energy from each band edge, and α is the Fröhlich coupling. The model leaves out short-range forces, which can trap a carrier whatever its α.", "Here k is in the reciprocal vectors of the cell that is given.", "The remaining notes are on the crystal's structure and ground state.", "The gap in r²SCAN+rVV10 is typically 20 to 30% too narrow, by our tests."], "caution": "Some of these results are doubtful; see the notes after them.", "values": {"electron_frohlich_coupling": 0.615, "electron_polaron_binding_meV": 37, "electron_polaron_mass_m_e": 0.64, "hole_frohlich_coupling": 1.15, "hole_polaron_binding_meV": 70, "hole_polaron_mass_m_e": 2.5, "mean_longitudinal_polar_phonon_meV": 60}, "structure": {"cell": {"a": 6.191, "b": 7.816, "c": 5.843, "beta": 103.74}, "sites": [["Si", "4e", 0.1223, 0.1352, 0.117], ["S", "4e", 0.2287, 0.6064, 0.5114], ["S", "4e", 0.252, 0.1412, 0.4902]], "relaxed_in": "r²SCAN+rVV10", "starting_structure": "a calculated one from the Materials Project"}, "ground_state": {"method": "r²SCAN+rVV10", "program": "dft", "energy_above_hull_meV_per_atom": 0, "magnetic_order": "none"}, "notes_on_the_results": {"notes": ["ε∞ is 4.36 and ε₀ is 5.69, and 1/ε∞ − 1/ε₀, as a mean over directions, is 0.0517. The longitudinal polar modes that screen most lie between 29 and 76 meV.", "Electrons, at Γ: the conductivity mass is 0.57, and α uses ⟨√m⟩² = 0.59. Summed over the polar modes, α is 0.62, and with a mean phonon of 60 meV the length √(ħ/2mω) is 10.4 Å. The polaron is bound by 37.0 meV, and its mass is 0.64.", "Holes, at a point near k = (0.39, 0.39, 0.38): the conductivity mass is 2.0, and α uses ⟨√m⟩² = 2.2. Summed over the polar modes, α is 1.15, and with a mean phonon of 60 meV the length √(ħ/2mω) is 5.4 Å. That is only a few atomic spacings, so the model's values are rough. The polaron is bound by 70.0 meV, and its mass is 2.5. With the band's anisotropy, the coupling is taken to add to the polaron's mass as α = 1.31 would in a round band. By direction and band, the masses run from about 1.3 to 4.4 or more, so one mass stands for them only roughly."]}, "run_times": {"this_property": ["r²SCAN+rVV10 finite-difference Γ-point phonons with their ground state (12 atoms, 36 k-points): 5.0 min on 16 vCPUs (AMD EPYC).", "r²SCAN DFPT permittivity and Born charges with their ground state (12 atoms, 36 k-points, 144-point k-mesh for the field's response in a reduced basis): 77 s on 16 vCPUs (Intel Xeon).", "r²SCAN+rVV10 single point with band energies, 2 runs (12 atoms, 36 k-points): 12 s (bands at 105 k-points) and 23 s (bands at 393 k-points) on 16 vCPUs.", "r²SCAN+rVV10 single point with band energies, 3 runs (12 atoms, 36 k-points): from 8 s (bands at 1 k-point) to 10 s (bands at 11 k-points) on 4 vCPUs (AMD EPYC), summing to 27 s.", "Together these used 1.9 vCPU-hours."]}}